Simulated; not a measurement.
{"formula": "ScBr3", "space_group": "C2/m", "property": "band gap", "method": {"name": "HSE06, without phonons or spin–orbit coupling, but for the values that name the coupling", "program": "dft"}, "notes": ["The change that spin–orbit coupling makes to the gap is from HSE06 made self-consistent with it.", "Coordinates of k are in the reciprocal axes of the conventional cell."], "structure": {"cell": {"a": 6.662, "b": 11.524, "c": 6.663, "beta": 109.31}, "sites": [["Sc", "4g", 0, 0.1665, 0], ["Br", "4i", 0.2281, 0, 0.2448], ["Br", "8j", 0.2457, 0.1748, 0.7592]], "relaxed_in": "r²SCAN+rVV10", "starting_structure": "a calculated one from the Alexandria database"}, "values": {"band_gap_eV": 4.05, "gap_type": "direct", "valence_top_at": "zone-boundary point k = (0, 1, 0)", "conduction_bottom_at": "zone-boundary point k = (0, 1, 0)", "least_direct_gap_eV": 4.05, "band_gap_with_spin_orbit_eV": 3.9, "gap_type_with_spin_orbit": "indirect", "valence_top_with_spin_orbit_at": "Γ", "least_direct_gap_with_spin_orbit_eV": 4.0}, "measured": ["Measured on ScBr3 (R-3): optical gap 3.5 eV (p to d band edge, approximate, optical absorption)."], "ground_state": {"method": "r²SCAN+rVV10", "program": "dft", "energy_above_hull_meV_per_atom": 0, "band_gap_eV": 3.15, "magnetic_order": "none"}, "notes_on_the_results": {"on_the_method": {"known_error": "In our tests on ten ionic halides to which it gave 4 to 6 eV, HSE06 was 1.1 to 2.6 eV narrower than the measured band gap."}}, "run_times": {"this_property": ["HSE06 single point with band energies (8 atoms, 3×3×3 k-mesh, bands at 6 k-points): 14 s on 16 vCPUs (Intel Xeon).", "r²SCAN+SOC single point with band energies (8 atoms, 3×3×3 k-mesh, with a search for the band edges over many further k-points): 5 s on 16 vCPUs (Intel Xeon).", "HSE06+SOC single point with band energies (8 atoms, 3×3×3 k-mesh, bands at 1 k-point): 43 s on 16 vCPUs (Intel Xeon).", "r²SCAN single point, 2 runs (8 atoms): 8 s (36 k-points) and 13 s (180 k-points) on 4 vCPUs (Intel Xeon).", "r²SCAN single point with band energies, 2 runs (8 atoms, 36 k-points): 7 s (bands at 10 k-points) and 13 s (bands at 97 k-points) on 4 vCPUs (Intel Xeon).", "Together these used 19 vCPU-minutes."]}}